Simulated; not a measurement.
{"material": "amorphous SiO₂/largely crystalline HfO₂ with an oxide layer of 50% Pb and 50% Ti", "family": "dipole layers between amorphous silica and largely crystalline hafnia", "design": {"dopant": "Ti", "codopant": "Pb", "share": 50}, "added_cations_1e14_per_cm2": {"Pb": 3.63, "Ti": 3.63}, "method": "Learned potentials made this structure. NEP89 quenched the two films, and PET-MAD relaxed them, and then, with every mass set to 25 u, melted the middle of the stack at 5000 K, held it at 3200 K for 4.5 ps, cooled it to 1400 K in 9 ps and then to 100 K, and relaxed it. r²SCAN at 500 eV (PAW, Γ point, dipole correction) then relaxed it for up to 12 steps, towards 0.12 eV/Å. Atoms tagged 0 stayed where the potentials put them, and those tagged 2 moved as one body. The undoped stacks' and crystalline oxides' values were calculated beforehand in the DFT code, with the same PAW files. A threshold shift is the vacuum step of a blank, which is the same stack with a layer of HfO₂, less this stack's.", "check_against_measurements": "This method missed its check: for six elements, differences between mean shifts were 0.32 V off, where 0.25 was allowed and predicting no change gives 0.44. That supports a large change's direction, and not its size. The other quantities are unchecked. No measured shift was compared for Pb. Measured with Ti alone, in other stacks: about +0.25 V for 1 nm of its oxide (Maeng et al., Applied Physics Letters 96, 082905, 2010).", "limits": "There is no silicon channel, gate metal or fixed charge, and the layer was put at the interface by hand. The potentials have no explicit long-range electrostatics. PET-MAD's energies favour large dipoles more than r²SCAN's do, so it probably exaggerates differences between layers. The slab's free faces can set its gap. The melt's height is fixed by an assumed volume for each oxide, which the added thickness mostly repeats.", "note": "This is one small glass. Its step scatters from glass to glass by 0.6 to 1.2 V, depending on the layer, so only the mean of many is a prediction. A state's shares are as the DFT code divides it among the atoms, and another division would give other shares.", "zero_of_the_shifts": "The blank only adds HfO₂ to HfO₂, which should shift nothing, yet its vacuum step lies 0.26 ± 0.05 V from that of the stack with no layer, for an unknown cause. So the zero of these shifts is unsure by about that much, and those from the blank were mostly more negative than the measured ones.", "threshold_shift_of_all_cells_V": {"mean": -0.456, "standard_error": 0.061, "cells": 127, "mean_from_the_stack_with_no_layer": -0.196}, "r2SCAN": {"vacuum_step_hafnia_less_silica_eV": -1.279, "slab_gap_eV": 3.456, "highest_filled_state_shares": {"O": 0.95, "Si": 0.0, "Hf": 0.04, "Pb": 0.0, "Ti": 0.0}, "lowest_empty_state_shares": {"O": 0.19, "Si": 0.0, "Hf": 0.03, "Pb": 0.0, "Ti": 0.77}, "threshold_shift_V": -0.72, "largest_force_left_eV_per_angstrom": 1.852, "dopants": {"Pb": {"effective_coordination_number": 3.47, "oxygen_bond_angstrom": 2.346, "share_of_its_oxygens_on_Si": 0.46, "share_of_its_oxygens_on_Hf": 0.62}, "Ti": {"effective_coordination_number": 4.78, "oxygen_bond_angstrom": 1.903, "share_of_its_oxygens_on_Si": 0.15, "share_of_its_oxygens_on_Hf": 0.9}}, "Si_O_Si_bridges": 43, "oxygens_on_one_Si": 10, "O_O_bonds": 0}, "HSE06_on_that_structure": {"vacuum_step_hafnia_less_silica_eV": -1.355, "slab_gap_eV": 4.714}, "structure_from_the_learned_potentials": {"cell_angstrom": [10.5, 10.5, 29.0], "elements": "O O O O Si O O Si O O O Si O O Si O O Si O O O O O O O O O O Si O Si O Si O O Si O Si O O O O Si O Si O O Si O O Si Si Si O O Si O O O O O Si Si O Si Si O Si Si Si O O O O O O O O O O O Hf Hf O Hf Hf O O O O O O O O O O O O O Hf O Hf O Hf O O O Hf O O O O Hf O O O O O Hf O Hf O Hf Hf Hf Hf Hf Hf Hf Hf O O O Hf Hf O O Hf O O O Hf O Hf Pb O O O O Ti O Ti Pb O Pb O O Ti Ti Pb O O O O", "tags": "10111101010011110011001101001001100010001001010101010111000000010100100111211111222121211122212122222212121112221111221211211111212212222222111211111111111111111111", "positions_angstrom": [[0.965, 1.829, 9.864], [8.316, 8.392, 5.302], [4.28, 4.936, 9.3], [0.864, 0.146, 11.897], [0.066, 1.378, 11.155], [8.633, 4.812, 12.496], [6.318, 6.711, 5.123], [7.611, 0.919, 11.26], [1.421, 1.264, 5.377], [6.607, 0.641, 10.039], [6.534, 1.057, 5.802], [5.37, 5.598, 5.815], [4.673, 9.423, 10.255], [4.532, 7.089, 11.659], [9.001, 7.619, 10.592], [10.183, 2.658, 12.084], [9.181, 1.003, 5.443], [1.27, 0.757, 8.674], [10.357, 8.291, 11.206], [7.556, 2.556, 11.598], [0.269, 9.429, 5.578], [5.67, 9.144, 5.61], [7.988, 7.249, 11.781], [3.432, 7.393, 9.157], [2.613, 5.385, 7.418], [6.3, 5.85, 13.24], [7.86, 4.992, 7.979], [8.038, 2.604, 7.16], [4.983, 6.841, 13.219], [3.978, 0.631, 5.578], [2.709, 4.539, 6.034], [9.347, 6.337, 9.722], [3.818, 8.092, 10.577], [3.137, 3.019, 6.331], [5.168, 0.045, 7.875], [8.206, 8.943, 8.202], [1.235, 9.807, 9.428], [0.126, 0.5, 5.96], [1.202, 4.577, 5.441], [2.591, 0.856, 7.747], [4.264, 0.651, 16.113], [9.595, 8.329, 7.623], [6.825, 8.054, 5.884], [5.271, 8.201, 13.998], [2.78, 1.459, 6.246], [4.177, 1.557, 9.901], [8.992, 4.563, 5.64], [7.901, 6.18, 13.034], [10.44, 6.802, 5.649], [7.317, 0.048, 12.588], [10.389, 5.257, 6.122], [10.134, 5.33, 16.622], [3.793, 6.082, 8.258], [0.941, 5.318, 15.641], [9.228, 3.828, 9.994], [1.112, 9.302, 10.963], [3.939, 5.173, 5.146], [8.042, 10.459, 7.636], [7.034, 8.044, 7.513], [0.086, 0.824, 7.573], [4.993, 6.322, 7.215], [9.786, 8.22, 6.008], [7.77, 4.099, 6.63], [8.205, 8.77, 9.782], [9.235, 4.966, 8.849], [5.102, 0.319, 9.486], [6.305, 4.276, 5.971], [5.329, 0.082, 6.252], [8.871, 3.527, 11.565], [7.97, 1.132, 6.525], [10.423, 5.112, 7.757], [2.459, 8.541, 11.374], [3.482, 6.67, 16.614], [0.076, 4.792, 18.133], [5.757, 7.069, 23.823], [9.864, 3.476, 20.159], [4.676, 3.594, 20.208], [9.81, 1.67, 18.062], [4.764, 0.104, 20.275], [1.631, 10.356, 16.56], [8.519, 1.818, 22.06], [1.799, 8.814, 23.449], [4.386, 0.066, 22.35], [4.68, 1.811, 18.242], [9.633, 3.568, 22.35], [4.804, 4.863, 16.046], [5.798, 5.312, 21.867], [1.964, 7.203, 20.185], [4.641, 7.005, 20.04], [3.312, 3.837, 16.474], [8.199, 7.064, 23.875], [2.947, 0.065, 23.874], [3.27, 5.316, 22.062], [9.452, 10.016, 15.94], [0.506, 7.067, 23.821], [4.268, 8.903, 18.32], [5.757, 3.565, 23.825], [0.549, 8.814, 21.864], [2.947, 3.565, 23.877], [1.799, 5.315, 23.449], [8.198, 0.065, 23.873], [7.051, 8.814, 23.45], [9.708, 6.895, 16.91], [1.799, 1.813, 23.449], [2.056, 2.01, 18.028], [0.547, 5.316, 21.863], [10.012, 0.108, 20.322], [0.651, 8.902, 19.792], [1.918, 3.473, 20.05], [3.27, 1.817, 22.061], [8.521, 8.815, 22.06], [8.519, 5.316, 22.059], [8.695, 3.535, 18.414], [7.172, 0.064, 19.482], [9.046, 4.156, 16.389], [9.879, 7.039, 20.053], [8.198, 3.567, 23.877], [5.797, 1.807, 21.867], [0.989, 5.305, 19.854], [0.547, 1.806, 21.865], [3.179, 0.13, 17.827], [9.692, 9.036, 18.321], [7.05, 1.814, 23.451], [5.872, 8.902, 19.651], [0.376, 8.719, 16.551], [3.382, 3.541, 18.584], [0.69, 1.728, 19.717], [6.209, 5.316, 19.749], [4.384, 3.566, 22.353], [6.052, 1.761, 19.782], [2.947, 7.065, 23.875], [5.798, 8.813, 21.867], [1.933, 10.496, 19.546], [9.636, 0.066, 22.348], [7.05, 5.315, 23.451], [3.27, 8.815, 22.06], [0.507, 3.567, 23.819], [4.385, 7.067, 22.35], [5.757, 0.066, 23.823], [0.506, 0.066, 23.821], [7.905, 5.508, 18.464], [8.194, 0.006, 17.6], [7.249, 8.594, 17.957], [9.636, 7.066, 22.348], [8.989, 9.144, 13.703], [1.7, 8.261, 18.036], [8.57, 6.952, 14.247], [3.89, 5.911, 14.107], [2.665, 5.439, 18.666], [3.192, 7.232, 18.739], [6.874, 0.313, 16.019], [5.756, 1.691, 16.53], [5.26, 10.36, 13.902], [1.426, 7.921, 14.989], [0.694, 1.875, 16.144], [5.821, 3.21, 15.541], [7.204, 3.52, 19.898], [2.358, 6.44, 15.252], [8.469, 7.304, 18.67], [4.518, 3.516, 10.829], [9.148, 0.721, 10.705], [5.242, 4.912, 17.982], [7.152, 7.22, 20.038], [7.239, 2.014, 17.862]]}, "structure_after_r2SCAN": {"cell_angstrom": [10.5, 10.5, 29.0], "elements": "O O O O Si O O Si O O O Si O O Si O O Si O O O O O O O O O O Si O Si O Si O O Si O Si O O O O Si O Si O O Si O O Si Si Si O O Si O O O O O Si Si O Si Si O Si Si Si O O O O O O O O O O O Hf Hf O Hf Hf O O O O O O O O O O O O O Hf O Hf O Hf O O O Hf O O O O Hf O O O O O Hf O Hf O Hf Hf Hf Hf Hf Hf Hf Hf O O O Hf Hf O O Hf O O O Hf O Hf Pb O O O O Ti O Ti Pb O Pb O O Ti Ti Pb O O O O", "tags": "10111101010011110011001101001001100010001001010101010111000000010100100111211111222121211122212122222212121112221111221211211111212212222222111211111111111111111111", "positions_angstrom": [[0.879, 1.748, 9.893], [8.316, 8.392, 5.302], [4.227, 5.046, 9.397], [0.95, 0.06, 11.875], [0.046, 1.254, 11.223], [8.774, 4.785, 12.462], [6.318, 6.711, 5.123], [7.524, 0.977, 11.328], [1.421, 1.264, 5.377], [6.662, 0.668, 10.002], [6.534, 1.057, 5.802], [5.37, 5.598, 5.815], [4.518, 9.687, 10.164], [4.902, 7.314, 11.069], [9.034, 7.623, 10.644], [10.215, 2.583, 12.096], [9.181, 1.003, 5.443], [1.27, 0.757, 8.674], [10.477, 8.202, 11.069], [7.572, 2.626, 11.518], [0.269, 9.429, 5.578], [5.67, 9.144, 5.61], [8.221, 7.288, 12.005], [3.392, 7.539, 8.892], [2.613, 5.385, 7.418], [6.283, 5.776, 12.73], [7.86, 4.992, 7.979], [8.038, 2.604, 7.16], [5.165, 6.995, 12.615], [3.978, 0.631, 5.578], [2.709, 4.539, 6.034], [9.2, 6.302, 9.763], [3.846, 8.242, 10.269], [3.137, 3.019, 6.331], [5.168, 0.045, 7.875], [8.206, 8.943, 8.202], [1.308, 9.787, 9.392], [0.126, 0.5, 5.96], [1.202, 4.577, 5.441], [2.591, 0.856, 7.747], [5.073, 0.852, 15.223], [9.595, 8.329, 7.623], [6.825, 8.054, 5.884], [5.585, 8.301, 13.48], [2.78, 1.459, 6.246], [4.308, 1.808, 9.8], [8.992, 4.563, 5.64], [7.894, 6.026, 12.996], [10.44, 6.802, 5.649], [6.933, 0.298, 12.646], [10.389, 5.257, 6.122], [10.828, 5.593, 15.898], [3.793, 6.082, 8.258], [1.636, 5.422, 14.951], [9.321, 3.8, 9.964], [1.192, 9.233, 10.913], [3.939, 5.173, 5.146], [8.042, 10.459, 7.636], [7.034, 8.044, 7.513], [0.086, 0.824, 7.573], [4.993, 6.322, 7.215], [9.786, 8.22, 6.008], [7.77, 4.099, 6.63], [8.205, 8.75, 9.806], [9.235, 4.966, 8.849], [5.146, 0.505, 9.424], [6.305, 4.276, 5.971], [5.329, 0.082, 6.252], [8.958, 3.493, 11.528], [7.97, 1.132, 6.525], [10.423, 5.112, 7.757], [2.583, 8.489, 11.267], [4.516, 6.994, 15.882], [0.828, 5.188, 17.425], [6.603, 7.366, 23.046], [10.717, 3.732, 19.409], [5.49, 3.856, 19.41], [10.666, 2.008, 17.304], [5.616, 0.402, 19.514], [2.317, 10.716, 15.564], [9.366, 2.114, 21.284], [2.646, 9.111, 22.672], [5.232, 0.363, 21.573], [5.486, 2.068, 17.407], [10.48, 3.865, 21.573], [5.926, 5.245, 15.31], [6.644, 5.609, 21.09], [2.813, 7.536, 19.297], [5.479, 7.318, 19.21], [4.293, 4.273, 15.643], [9.045, 7.361, 23.099], [3.793, 0.362, 23.097], [4.117, 5.613, 21.285], [10.065, 10.227, 15.214], [1.352, 7.364, 23.044], [5.144, 9.249, 17.503], [6.603, 3.862, 23.048], [1.396, 9.111, 21.088], [3.794, 3.862, 23.1], [2.645, 5.612, 22.672], [9.045, 0.362, 23.097], [7.898, 9.111, 22.674], [10.401, 7.197, 16.04], [2.646, 2.11, 22.673], [2.886, 2.302, 17.141], [1.394, 5.613, 21.086], [10.87, 0.418, 19.521], [1.527, 9.21, 19.006], [2.772, 3.778, 19.193], [4.116, 2.114, 21.284], [9.368, 9.112, 21.284], [9.365, 5.613, 21.282], [9.474, 3.842, 17.759], [8.02, 0.345, 18.8], [9.784, 4.389, 15.713], [10.73, 7.357, 19.303], [9.044, 3.864, 23.1], [6.644, 2.104, 21.091], [1.882, 5.64, 19.073], [1.393, 2.103, 21.088], [3.839, 0.325, 16.921], [10.585, 9.314, 17.562], [7.896, 2.11, 22.675], [6.696, 9.22, 18.883], [1.083, 9.077, 15.699], [4.247, 3.846, 17.7], [1.565, 2.062, 18.938], [7.045, 5.616, 19.016], [5.231, 3.864, 21.577], [6.837, 2.089, 19.011], [3.794, 7.362, 23.098], [6.644, 9.11, 21.09], [2.795, 10.836, 18.727], [10.482, 0.363, 21.571], [7.897, 5.612, 22.675], [4.116, 9.112, 21.283], [1.353, 3.864, 23.042], [5.232, 7.364, 21.574], [6.604, 0.363, 23.046], [1.353, 0.363, 23.044], [8.741, 5.798, 17.773], [9.14, 0.414, 17.066], [8.119, 8.854, 17.188], [10.482, 7.363, 21.571], [7.974, 9.104, 14.417], [2.622, 8.742, 17.166], [7.841, 6.409, 14.501], [3.975, 6.109, 13.236], [3.497, 5.748, 17.828], [4.106, 7.555, 17.84], [7.674, 0.55, 15.693], [6.531, 1.943, 15.78], [4.68, 10.348, 13.115], [2.2, 8.049, 14.372], [1.446, 2.352, 15.324], [6.731, 3.452, 14.813], [8.034, 3.841, 19.261], [3.064, 6.561, 14.762], [9.305, 7.579, 17.953], [4.56, 3.659, 10.921], [9.085, 0.575, 10.988], [6.154, 5.147, 17.264], [7.982, 7.532, 19.3], [8.083, 2.377, 17.228]]}, "run_times": ["melt and quench of 2 cells with the learned potential PET-MAD, 64 runs (164 atoms): 3,334 to 6,077 s each on 4 vCPUs (AMD EPYC).", "r²SCAN relaxation, 127 runs (164 atoms): 115 to 1,108 s each on 16 vCPUs (AMD EPYC, Intel Xeon).", "HSE06 single point, 4 runs (164 atoms): 477 to 693 s each on 16 vCPUs (AMD EPYC)."]}